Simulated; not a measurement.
{"formula": "K8Sb2Te", "space_group": "Immm", "property": "refractive index and optical absorption", "method": {"name": "r²SCAN+rVV10 by independent particles, moved to HSE06's gap, without excitons, local fields, phonons or spin–orbit coupling", "program": "dft", "known_error": "In our tests on 54 crystals with direct gaps over 1.2 eV, it missed the refractive index measured below the gap by 3% on average, while Abbe numbers were about a quarter too high, and absorption near the edge was often only half the measured."}, "notes": ["If p, d or f levels of Sb and Te form a band edge, spin–orbit coupling mixes them, which can shrink the spread between polarisations.", "The onsets share the error of HSE06's gap. In our tests on 150 semiconductors to which it gave 1 to 4 eV, HSE06 missed the measured gap by 0.3 eV on average, and was up to about 1 eV too narrow in ionic ones.", "The remaining notes are on the crystal's structure and ground state.", "Without spin–orbit coupling, a narrow gap in r²SCAN+rVV10 of a compound of Sb, Te, Hg or Tl can be too wide as well as too narrow."], "caution": "Some of these results are doubtful; see the notes after them.", "structure": {"cell": {"a": 5.873, "b": 8.299, "c": 17.674}, "sites": [["K", "4g", 0, 0.2794, 0], ["K", "4i", 0, 0, 0.1819], ["K", "8l", 0, 0.2346, 0.3466], ["Sb", "4j", 0.5, 0, 0.3204], ["Te", "2b", 0, 0.5, 0.5]], "relaxed_in": "r²SCAN+rVV10", "starting_structure": "a calculated one from the Alexandria database"}, "values": {"refractive_index_at_long_wavelengths": 2.36, "electronic_permittivity": 5.55, "refractive_index_at_589_nm": 2.87, "refractive_index_at_589_nm_by_polarisation": {"along a": 2.79, "along b": 2.81, "along c": 3.0}, "birefringence_at_long_wavelengths": 0.039, "birefringence_at_589_nm": 0.215, "abbe_number": null, "onset_of_direct_absorption_at_1_per_μm_eV": 1.41, "onset_above_band_gap_eV": 0.21, "onset_of_direct_absorption_at_10_per_μm_eV": 2.16, "direct_absorption_at_589_nm_per_μm": 8.6, "efficiency_of_an_ideal_solar_cell_0.5_μm_thick_by_direct_absorption_percent": 28.1}, "ground_state": {"method": "r²SCAN+rVV10", "program": "dft", "energy_above_hull_meV_per_atom": 2, "magnetic_order": "none"}, "notes_on_the_results": {"notes": ["Every transition is moved up by 0.18 eV, which makes the least direct gap 1.22 eV, as in HSE06. That is also its band gap, to within 0.02 eV.", "The transition across r²SCAN+rVV10's least direct gap, at Γ, is allowed: its Kane energy 2|p|²/m is 1.03 eV, as a mean over polarisations (3.1 along a, 0.00 along b and 0.00 along c).", "Some polarisation reaches 1 per μm at 1.25 eV, and at 1.58 eV all of them do, a spread of 0.33 eV. By axis, it is first reached at 1.25 eV along a, 1.44 eV along b and 1.58 eV along c.", "Up to 8 eV, the mean ε₂, smoothed by 0.1 eV, has a peak of 7.4 at 4.1 eV.", "Light of 589 nm lies above the direct gap, so the index there is the real part of a complex one, which we haven't tested and which can change fast with the wavelength. The mean index rises by 0.0246 from 656 to 486 nm, for an Abbe number of 76.1, which doesn't count, since the crystal absorbs at or near those wavelengths.", "Sunlight (AM1.5G) offers 39.7 mA/cm² above the band gap of 1.20 eV, of which a film 500 nm thick on a mirror, with no reflection at its front, absorbs 33.7. With only the radiative loss of a perfect absorber with that gap, a film's efficiency would be 28.1%.", "Spin–orbit coupling, which is left out, narrows the least direct gap by 0.09 eV, and may move the onsets by as much."]}, "run_times": {"this_property": ["HSE06 single point with band energies (11 atoms, 48 k-points, bands at 3 k-points): 16 s on 32 vCPUs (AMD EPYC).", "r²SCAN+rVV10 single point with independent-particle optics (11 atoms, 48 k-points, 132 bands, k·p interpolation between the k-points): 33 s on 4 vCPUs (AMD EPYC).", "r²SCAN+rVV10 single point with independent-particle optics (11 atoms, 48 k-points, 1 k-point for the optics, 20 empty bands): 24 s on 4 vCPUs (AMD EPYC).", "Together these used 12 vCPU-minutes."]}}